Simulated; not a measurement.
{"formula": "Sr10Mg5W2Mo3O30", "space_group": "C2/m", "property": "orbital make-up of the electronic states", "method": {"name": "r²SCAN, with Löwdin's projections of the states", "program": "our DFT code", "known_error": "In our tests on 61 crystals, our DFT code and VASP agreed within 0.05 eV on a centre and 1 point on a share nine times in ten, but another choice of orbitals often changes a share by 10 to 60% of itself, and typically moves a centre by 0.1 eV, or by 0.3 for an early metal's d and 0.7 for a metal's p."}, "notes": ["Our DFT code projects the states on free atoms' orbitals, made orthogonal by Löwdin's method, and our own script averages over energy, so counts and shares are approximate.", "A shell's centre is the mean energy of the middle 80% of its filled states, over all its element's atoms, and its marks are the means around their 10% and 90% points. Its count includes its share of the bonds, so a formally empty shell has one too.", "What a shell has below the lowest energy that is counted, as in the 2s bands of N, O and F, is left out, so its count can be short.", "Energies are from the valence-band top, and states are counted down to −12 eV. A shell may have gaps between its marks, so its centre is a mean and needn't be a level. Weight in a distant band can pull a mark far out, and the centre too.", "The shares of the highest filled and the lowest empty state are means over any states that are degenerate with them. Those within 0.3 eV can differ, since a flatter band nearby can outweigh that state.", "The rest of the states lies in shells that aren't named, such as most elements' outer s, or in no orbital, as between the atoms. Most metals' empty p shells aren't projected on, so their neighbours' counts and shares take in part of that weight.", "The empty d shell of Sr is projected on for the shares, and not for the counts.", "The d shell of Sr is wide enough to take in part of the neighbours' states, so its weight in the filled states can be too high.", "These states are calculated without spin–orbit coupling, which would split W 5d.", "The remaining notes are on the crystal's structure and ground state.", "The gap in r²SCAN is typically 20 to 30% too narrow, by our tests."], "values": {"filled_shells": {"W 5d": {"electrons_per_atom": 3.1, "centre_eV": -4.19, "lower_mark_eV": -4.9, "upper_mark_eV": -3.4}, "Mo 4d": {"electrons_per_atom": 3.3, "centre_eV": -4.2, "lower_mark_eV": -4.9, "upper_mark_eV": -3.4}, "O 2p": {"electrons_per_atom": 5.1, "centre_eV": -2.04, "lower_mark_eV": -4.4, "upper_mark_eV": -0.4}}, "shares_within_0.3_eV_of_the_valence_band_top_percent": {"O 2p": 97, "Sr 4d": 2, "the rest": 1}, "shares_within_0.3_eV_of_the_conduction_band_bottom_percent": {"Mo 4d": 61, "O 2p": 26, "Sr 4d": 7, "W 5d": 1, "the rest": 5}, "shares_of_the_highest_filled_state_percent": {"O 2p": 98, "Sr 4d": 2, "the rest": 1}, "shares_of_the_lowest_empty_state_percent": {"Mo 4d": 66, "O 2p": 20, "Sr 4d": 9, "the rest": 6}}, "structure": {"cell": {"a": 7.868, "b": 7.964, "c": 20.058, "beta": 101.31}, "sites": [["Sr", "4g", 0, 0.2498, 0], ["Sr", "8j", 0.1004, 0.25, 0.2008], ["Sr", "8j", 0.2001, 0.2501, 0.4002], ["Mg", "2c", 0, 0, 0.5], ["Mg", "4i", 0.2001, 0, 0.8999], ["Mg", "4i", 0.4, 0, 0.3002], ["W", "4i", 0.3001, 0, 0.1002], ["Mo", "2d", 0, 0.5, 0.5], ["Mo", "4i", 0.0998, 0, 0.6998], ["O", "4h", 0, 0.259, 0.5], ["O", "4i", 0.052, 0, 0.0859], ["O", "4i", 0.087, 0, 0.6035], ["O", "4i", 0.1128, 0, 0.796], ["O", "4i", 0.1479, 0, 0.3143], ["O", "4i", 0.2523, 0, 0.486], ["O", "4i", 0.2875, 0, 0.0037], ["O", "4i", 0.3127, 0, 0.1967], ["O", "4i", 0.3476, 0, 0.7137], ["O", "4i", 0.4518, 0, 0.8855], ["O", "4i", 0.4871, 0, 0.4038], ["O", "8j", 0.0999, 0.241, 0.6997], ["O", "8j", 0.1999, 0.2589, 0.8998]], "relaxed_in": "r²SCAN", "starting_structure": "a calculated one from the Materials Project"}, "ground_state": {"method": "r²SCAN", "program": "our DFT code", "energy_above_hull_meV_per_atom": 0, "magnetic_order": "none"}, "notes_on_the_results": {"notes": ["The remaining notes are on the crystal's structure and ground state.", "The crystal's relaxation began in space group P-1 with 50 atoms in the primitive cell, and ended within 0.03 Å of the higher symmetry of space group C2/m."]}, "run_times": {"this_property": ["Our DFT code, r²SCAN single point with density of states, 2 runs (50 atoms, 75 k-points, 300-point k-mesh for the density of states): 4.1 to 5.2 min each on 16 vCPUs (AMD EPYC).", "Of these, the runs added for the analysis of the shells (methods run: r²SCAN) used 83 vCPU-minutes.", "Of these, the runs added for the analysis of the band edges (methods run: r²SCAN) used 66 vCPU-minutes.", "A calculation may also rest on runs that weren't added for it."]}}